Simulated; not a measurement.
{"formula": "C2H6Se2", "space_group": "Fdd2", "property": "orbital make-up of the electronic states", "method": {"name": "r²SCAN+rVV10, with Löwdin's projections of the states", "program": "our DFT code", "known_error": "In our tests on 61 crystals, our DFT code and VASP agreed within 0.05 eV on a centre and 1 point on a share nine times in ten, but another choice of orbitals often changes a share by 10 to 60% of itself, and typically moves a centre by 0.1 eV, or by 0.3 for an early metal's d and 0.7 for a metal's p."}, "notes": ["Our DFT code projects the states on free atoms' orbitals, made orthogonal by Löwdin's method, and our own script averages over energy, so counts and shares are approximate.", "A shell's centre is the mean energy of the middle 80% of its filled states, over all its element's atoms, and its marks are the means around their 10% and 90% points. Its count includes its share of the bonds, so a formally empty shell has one too.", "Energies are from the valence-band top, and states are counted down to −12 eV, or −17 for C 2p and Se 4p. A shell may have gaps between its marks, so its centre is a mean and needn't be a level. Weight in a distant band can pull a mark far out, and the centre too.", "The shares of the highest filled and the lowest empty state are means over any states that are degenerate with them. Those within 0.3 eV can differ, since a flatter band nearby can outweigh that state.", "The rest of the states lies in shells that aren't named, such as most elements' outer s, or in no orbital, as between the atoms.", "These states are calculated without spin–orbit coupling, which would split Se 4p.", "The remaining notes are on the crystal's structure and ground state.", "In a crystal of molecules, the gap in r²SCAN+rVV10 was typically 35 to 45% narrower than by G₀W₀ in our tests."], "structure": {"cell": {"a": 17.396, "b": 21.96, "c": 5.122}, "sites": [["C", "16b", 0.0428, 0.0952, 0], ["C", "16b", 0.0691, 0.2375, 0.5074], ["H", "16b", 0.0091, 0.3836, 0.4232], ["H", "16b", 0.0133, 0.2192, 0.562], ["H", "16b", 0.0348, 0.0461, 1.0158], ["H", "16b", 0.0586, 0.1135, 0.1899], ["H", "16b", 0.0683, 0.2871, 0.5165], ["H", "16b", 0.0859, 0.2227, 0.3129], ["Se", "16b", 0.1034, 0.4613, 0.0108], ["Se", "16b", 0.1274, 0.1062, 0.7516]], "relaxed_in": "r²SCAN+rVV10", "starting_structure": "a calculated one from the Materials Project"}, "values": {"filled_shells": {"C 2p": {"electrons_per_atom": 3.4, "centre_eV": -5.21, "lower_mark_eV": -7.4, "upper_mark_eV": -3.2}, "H 1s": {"electrons_per_atom": 0.6, "centre_eV": -5.76, "lower_mark_eV": -10.3, "upper_mark_eV": -3.2}, "Se 4p": {"electrons_per_atom": 4.1, "centre_eV": -2.39, "lower_mark_eV": -7.0, "upper_mark_eV": -0.4}}, "shares_within_0.3_eV_of_the_valence_band_top_percent": {"Se 4p": 87, "C 2p": 7, "H 1s": 3, "the rest": 3}, "shares_within_0.3_eV_of_the_conduction_band_bottom_percent": {"Se 4p": 84, "H 1s": 2, "C 2p": 1, "the rest": 13}, "shares_of_the_highest_filled_state_percent": {"Se 4p": 87, "C 2p": 8, "H 1s": 2, "the rest": 3}, "shares_of_the_lowest_empty_state_percent": {"Se 4p": 83, "H 1s": 2, "C 2p": 1, "the rest": 13}}, "ground_state": {"method": "r²SCAN+rVV10", "program": "our DFT code", "energy_above_hull_meV_per_atom": 94, "magnetic_order": "none"}, "run_times": {"this_property": ["Our DFT code, r²SCAN+rVV10 single point with density of states (40 atoms, 6×6×6 k-mesh, 12×12×12 k-mesh for the density of states): 3.5 min on 16 vCPUs (AMD EPYC)."]}}